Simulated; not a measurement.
{"formula": "ZrO2", "space_group": "P2_1/c", "property": "point defect", "of": {"defect": "H on O's site", "site": ["O", "4e", 0.4313, 0.1674, 0.6551]}, "method": {"name": "r²SCAN supercell at one k-point, searched from several starting structures in PBEsol, corrected for its size, and set against HSE06's band edges, with the energies of the states that are stable or nearly so from a larger supercell of 144 atoms", "program": "VASP 6.6.1, with our DFT code for the band edges and the permittivity, and pydefect 0.10.1 for the correction", "known_error": "This sort of defect wasn't checked systematically, but donors' levels deeper than 0.1 eV were 0.4 eV from measured ones on average, and anion vacancies' 0.6 eV; formation energies were 0.5 eV off for Schottky and Frenkel pairs, nearly all in halides, and a like calculation of neutral oxygen vacancies was 0.8 eV off; those tests had no larger supercell."}, "notes": ["The remaining notes are on the crystal's structure and ground state.", "The gap in r²SCAN is typically 20 to 30% too narrow, by our tests."], "caution": "Some of these results are doubtful; see the notes after them.", "values": {"host_band_gap_eV": 5.21, "stable_charges": [1, 0, -1], "transition_levels": [{"charges": "+1/0", "above_valence_band_eV": 4.61, "below_conduction_band_eV": 0.59, "kind": "electron localised at the defect"}, {"charges": "0/-1", "above_valence_band_eV": null, "below_conduction_band_eV": null}], "formation_energy_with_fermi_level_at_valence_band_top_eV": {"+1": -3.6, "0": 1.01, "-1": 6.12}, "formation_energy_with_fermi_level_in_mid_gap_eV": -1.0, "growth_for_these_energies": {"favours_the_defect": "most", "chemical_potentials_from_elements_at_0_K_eV": {"H": -0.75, "O": -5.42}, "in_equilibrium_with": ["solid ZrH₂ from the Materials Project"]}, "unpaired_electrons": {"+1": 0, "0": 1, "-1": 0}, "capture_of_a_carrier": {"charge_before": 0, "captures": "hole", "zero_phonon_line_eV": 4.61, "relaxation_energy_eV": 0.77, "mean_phonon_energy_meV": 72, "huang_rhys_factor": 10.6, "classical_barrier_to_nonradiative_capture_eV": 4.84, "emission_peak_if_radiative_eV": 3.85, "emission_width_at_300_K_eV": 0.59}}, "structure": {"cell": {"a": 5.154, "b": 5.225, "c": 5.332, "beta": 99.41}, "sites": [["Zr", "4e", 0.2239, 0.0422, 0.2903], ["O", "4e", 0.0503, 0.7427, 0.5222], ["O", "4e", 0.4313, 0.1674, 0.6551]], "relaxed_in": "r²SCAN", "starting_structure": "a measured one from the Crystallography Open Database"}, "ground_state": {"method": "r²SCAN", "program": "our DFT code", "energy_above_hull_meV_per_atom": 0, "magnetic_order": "none"}, "notes_on_the_results": {"notes": ["Charges from +1 to −1 were calculated, in a supercell of 72 atoms whose images lie 9.6 Å apart. There, at one mean-value k-point, away from Γ, VASP relaxed 43 defect structures with PBEsol, and then, with r²SCAN, the best at each charge that the defect held. A relaxation stops, often at its first step in the second functional, once it is predicted to gain under 4 meV more in the first or 8 meV in the second, and that gain is counted. One that runs out of steps may have up to 50 meV left. The size correction (after Kumagai and Oba) uses a static permittivity of 17 to 23 by axis. Each of two sites of O had its own search through the charges. The numbers here are for the site O2, on which the defect costs least in r²SCAN, to within 0.05 eV, at a charge of 0.", "Aligned by the mean electrostatic potential, HSE06's valence-band top lies 0.70 eV below r²SCAN's, and its conduction-band bottom 0.36 eV above r²SCAN's, whose gap is 4.15 eV with the supercell's settings. Unless it is said below, a deep level stays put while those edges move, so its depth changes by that edge's shift.", "With r²SCAN, VASP also relaxed the states that are stable or nearly so in a larger supercell, of 144 atoms whose images lie 12.5 Å apart, and corrected them likewise. That changed their energies by +0.01 eV at +1, 0.00 eV at 0, +0.02 eV at 0 with the electron trapped and +0.01 eV at −1. The results include those changes, while the structures, the relaxation that follows a capture and any other state's energy are the first cell's. Counting from the valence-band top, the first cell alone gave (+1/0) at 4.61 eV; (0/−1) unsettled at 5.11 eV.", "At the level (+1/0) the electron is localised on a single Zr (one with 1 H and 6 O neighbours). Its energy is taken from the orbital that it fills, in the distorted cell with that orbital empty, since r²SCAN would spread it out, and moves with the conduction-band bottom from r²SCAN to HSE06. The level (0/−1) isn't settled, since if the localised electron comes out too deep, it comes out too near the conduction band. The crossing (+1/−1) doesn't depend on that, and lies 4.86 eV above the valence-band top.", "At a charge of +1, it has 3 Zr at 2.14 to 2.21 Å and 2 O at 2.45 to 2.49 Å, where O had 3 Zr at 2.05 to 2.16 Å and 2 O at 2.55 to 2.58 Å. At a charge of −1, it has 3 Zr at 2.07 to 2.17 Å and 1 O at 2.46 Å, where O had 3 Zr at 2.05 to 2.16 Å and 1 O at 2.58 Å. At a charge of 0 the defect has the localised electron. 56% of its orbital is on one Zr, with 10% on another Zr nearby. The first Zr's 6 bonds to O, of 2.05 to 2.19 Å, change by between −0.01 and +0.11 Å, and its bond to H, of 2.19 Å, shortens by 0.07 Å.", "At a charge of 0 the defect can capture a hole from the valence-band top, which frees 4.61 eV. The atoms then move, by 1.6 amu^½ Å in mass-weighted distance, and give 0.77 eV to phonons, so the emission peaks at 3.85 eV. Of that relaxation, 0.31 eV is the correction for the cell's size, mostly for the ions' polarisation beyond it. The motion and its forces are only those within the cell. By the forces that set off that motion, the phonons' mean energy is 72 meV, and so the Huang–Rhys factor is 11. That makes the band 0.55 eV wide at half its height in the cold, and 0.59 eV at 300 K. The two states' parabolas cross 4.8 eV up, which is the classical barrier to capture without light. Any error in HSE06's gap passes into these energies. Stiff modes rule the phonons' mean energy, so the Huang–Rhys factor is a lower bound. The hole is taken from its band's edge, though by this method it first traps itself in this crystal, by 0.38 eV, which would lower the zero-phonon line by as much. In our tests in GaN, this method's emission peaks were 0.15 to 0.9 eV too low.", "The levels on the other site are only for information, and are from r²SCAN's energies in the first supercell, counted from HSE06's valence-band top. On O1 it costs 0.47 eV more in mid-gap, and has (+1/0) at 4.49 eV; (0/−1) unsettled at 4.83 eV; (−1/−2) at 4.95 eV.", "These numbers aren't settled, and are only for information. Counted from the valence-band top, the runs put the level (0/−1) at 5.11 eV.", "H₂ and O₂ are taken as no richer than at 1000 K and 1 bar, and all else is at 0 K. Steam and hydrogen's other gaseous compounds are counted only as solids at 0 K, so in a crystal that hydrogen reduces easily the true formation energy is higher. With the Fermi level less than 3.60 eV above the valence-band top its energy is below zero, so it would form until it had pushed the Fermi level back.", "The charge 0 is stable by only 0.25 eV, which is within this method's error, so it may not be stable at all. Only the nearest neighbours are listed, so longer bonds may be left out. An element's sites are numbered in the order in which the structure lists them. HSE06 often makes so wide a gap too narrow, by a few tenths of an eV or, in the widest, by over 2 eV, so levels may lie further from one edge or both than is given, and one just inside the true gap may be missed. The edges' error also passes into the formation energies of charged states, and of those with a shallow or localised carrier.", "The functionals r²SCAN and HSE06 agree that this defect can turn positive (a donor level) or negative (an acceptor level), and that it is stable at a charge of +1, 0 and −1. A level counts here however deep it is, and needn't dope the crystal. The one level that can be compared is (+1/0): r²SCAN and HSE06 put it 88% and 93% of the way up their gaps, and differ by 5% of the gap. Levels that aren't settled in r²SCAN are left out of this comparison, and the functionals may differ more on those. These results aren't independent: the hybrid starts from r²SCAN's structures and spins and tries no other charge, and r²SCAN takes HSE06's band edges. The defect wasn't calculated in DD-RSH-CAM."]}, "run_times": {"this_property": ["Our DFT code, r²SCAN single point (12 atoms, 72 k-points): 8 s on 4 vCPUs (AMD EPYC).", "Our DFT code, HSE06 single point with band energies (12 atoms, 40 k-points, bands at 5 k-points): 29 s on 16 vCPUs (AMD EPYC).", "Our DFT code, r²SCAN single point with band energies (12 atoms, 126 k-points, bands at 4 k-points): 7 s on 4 vCPUs (AMD EPYC).", "Our DFT code, r²SCAN DFPT Γ-point phonons, permittivity and Born charges with their ground state (12 atoms, 72 k-points, further k-points of its own for the field's response): 28 s on 16 vCPUs (Intel Xeon).", "pydefect, finite-size charge corrections, 57 runs: 2 to 5 s each on 4 vCPUs (AMD EPYC), summing to 2.5 min.", "Its runs, timed or not, include those on the perfect crystal, and any on an element, but not those behind its hull of competing phases."]}}